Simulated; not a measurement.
{"formula": "V2AuAl", "space_group": "I4/mmm", "property": "Mössbauer parameters", "of": {"nucleus": "197Au"}, "method": {"name": "r²SCAN", "program": "dft", "known_error": "Those of linear gold(I) were 11 to 38% too small, and those of square-planar gold(III) up to 1.9 mm/s off, most of all where the measured one is near zero. These runs use the DFT code's usual PAW data, as the ground state did."}, "notes": ["The hyperfine field rests on the calculated magnetic order, leaves out its orbital and dipolar parts, which can be as large, and isn't given as a value. It has hardly been tested at this nucleus, and may be several times off.", "Spin–orbit coupling is left out, which can move the gradients at and beside Au. In our tests it moved some heavy elements' by next to nothing, and Bi's in Bi₂Se₃ by over half.", "The gradients are those of the magnetic state, whose order, uneven filling of the orbitals or slight distortion can give a site a gradient or an asymmetry that the structure's symmetry forbids.", "The line was fitted to shifts from −1.47 to +2.45 mm/s, so one outside that range may be further off.", "The remaining notes are on the crystal's structure and ground state.", "r²SCAN can give a metal moments that are too large, or that the real one lacks, and can choose the wrong order.", "r²SCAN's large moments on V made several metals' volumes over 5% too large in our tests."], "structure": {"cell": {"a": 3.728, "c": 8.557}, "sites": [["V", "4d", 0, 0.5, 0.25], ["Au", "2a", 0, 0, 0], ["Al", "2b", 0, 0, 0.5]], "relaxed_in": "r²SCAN", "starting_structure": "a calculated one from the Alexandria database"}, "values": {"sites": {"Au": {"isomer_shift_mm_per_s": null, "quadrupole_splitting_mm_per_s": -2.77, "Vzz_1e21_V_per_m2": -26.1, "asymmetry": 0, "Vzz_axis": "along c", "contact_hyperfine_field_T": null}}}, "ground_state": {"method": "r²SCAN", "program": "dft", "energy_above_hull_meV_per_atom": 0, "magnetic_order": "antiferromagnetic"}, "notes_on_the_results": {"notes": ["The parameters are for atoms at rest. Velocities are for the γ ray of 77.3 keV. The splitting has the sign of eQVzz, for the ground level's tabulated quadrupole moment Q of +547 mb (Stone, IAEA, INDC(NDS)-0833, 2021).", "At Au the isomer shift comes out as +4.73 mm/s.", "At Au the calculation gives a contact hyperfine field of zero.", "By Löwdin's projections in the DFT code, Au's d orbitals hold 9.51 electrons, and dxy + dx²−y² − (dxz + dyz)/2 − dz² is 0.00, with z along the axis of Vzz. These counts move charge from anions to cations, so they compare only between sites with like neighbours, and to about 0.03 electron. A positive imbalance makes Vzz more positive, but uneven p orbitals, which aren't counted, often outweigh it.", "The isomer shift is against a source in Pt, from the density at the nucleus by a straight line that is fitted to the measured shifts of 12 sites. It misses those by nearly a fifth of their range, so the shift isn't given as a value.", "The remaining notes are on the crystal's structure and ground state.", "The crystal's relaxation began in space group Immm with 4 atoms in the primitive cell, and ended within 0.03 Å of the higher symmetry of space group I4/mmm."]}, "run_times": {"this_property": ["r²SCAN single point with electric field gradients (4 atoms, 16,200 k-points, spin-polarised): 4.0 min on 16 vCPUs (Intel Xeon).", "r²SCAN single point with electric field gradients on a coarser k-mesh as a check (4 atoms, 6,912 k-points, spin-polarised): 4.7 min on 4 vCPUs (Intel Xeon).", "r²SCAN single point (4 atoms, 3,888 k-points, spin-polarised): 54 s on 16 vCPUs (AMD EPYC).", "Together these used 98 vCPU-minutes."]}}